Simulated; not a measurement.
{"formula": "MgSiO3", "space_group": "Pbca", "property": "dielectric response", "method": {"name": "r²SCAN perturbation theory, at 0 K", "program": "dft", "known_error": "In our tests against measurements, in r²SCAN, electronic permittivities of main-group and closed-shell compounds were typically 4% too high (65 crystals), and static ones under 20 were 4% off (85, mostly measured at room temperature)."}, "notes": ["The indices and the reflectance, at normal incidence, hold well below the gap and above the vibrations, and the polarisability is by Clausius and Mossotti's relation. A single permittivity is a mean over directions, and the single index and the reflectance follow from the mean electronic permittivity. The principal indices are listed lowest first, and the birefringence is their spread.", "Tensors have x along a and y in the plane of a and b, and a Born tensor is that of the atom at its site's listed position, with a row for each direction of the field. An element's sites are numbered in the structure's order.", "The listed frequencies are harmonic, at Γ and transverse, with each degenerate set given once. Stability away from Γ wasn't calculated.", "The remaining notes are on the crystal's structure and ground state.", "The gap in r²SCAN is typically 20 to 30% too narrow, by our tests."], "values": {"static_permittivity": 6.93, "electronic_permittivity": 2.73, "ionic_permittivity": 4.19, "refractive_index": 1.65, "principal_refractive_indices": [1.651, 1.651, 1.659], "birefringence": 0.008, "reflectance_below_the_gap": 0.061, "electronic_polarisability_Å3_per_formula_unit": 4.55, "static_permittivity_tensor": [[6.52, 0, 0], [0, 6.96, 0], [0, 0, 7.31]], "electronic_permittivity_tensor": [[2.75, 0, 0], [0, 2.73, 0], [0, 0, 2.73]], "born_charges_e": [{"site": "Mg1", "mean": 2.13, "tensor": [[2.01, -0.01, 0.02], [0.01, 2.2, 0], [0.01, -0.02, 2.19]]}, {"site": "Mg2", "mean": 2.13, "tensor": [[2.07, 0.02, 0.1], [0.04, 2.21, 0.01], [0.07, 0.01, 2.13]]}, {"site": "Si1", "mean": 3.16, "tensor": [[3.34, -0.04, -0.2], [-0.06, 3.04, 0.15], [-0.05, -0.04, 3.11]]}, {"site": "Si2", "mean": 3.14, "tensor": [[3.42, 0.07, -0.17], [0.08, 3.03, 0.12], [0.09, -0.04, 2.96]]}, {"site": "O1", "mean": -1.76, "tensor": [[-1.55, -0.03, 0.01], [-0.04, -2.2, 0.01], [-0.01, -0.07, -1.54]]}, {"site": "O2", "mean": -1.72, "tensor": [[-1.52, 0.02, -0.08], [0.04, -1.64, -0.35], [-0.07, -0.37, -1.98]]}, {"site": "O3", "mean": -1.81, "tensor": [[-2.36, -0.1, -0.52], [-0.11, -1.37, 0.16], [-0.51, 0.14, -1.69]]}, {"site": "O4", "mean": -1.8, "tensor": [[-2.24, -0.03, 0.73], [-0.04, -1.44, -0.17], [0.63, -0.14, -1.72]]}, {"site": "O5", "mean": -1.7, "tensor": [[-1.63, 0.16, 0.06], [0.17, -1.59, -0.36], [0.17, -0.36, -1.89]]}, {"site": "O6", "mean": -1.78, "tensor": [[-1.54, 0.01, 0.04], [0.03, -2.25, -0.01], [0.01, -0.11, -1.55]]}], "infrared_active_frequencies_cm-1": [89, 116, 139, 147, 148, 180, 192, 197, 198, 205, 220, 224, 230, 236, 237, 241, 264, 271, 282, 282, 293, 295, 298, 303, 306, 318, 326, 328, 336, 347, 349, 351, 352, 354, 370, 379, 390, 399, 406, 407, 412, 421, 429, 434, 436, 450, 456, 463, 464, 474, 477, 481, 486, 504, 504, 507, 524, 536, 543, 548, 556, 563, 570, 644, 653, 676, 690, 726, 745, 853, 853, 890, 906, 916, 929, 933, 935, 973, 1003, 1009, 1013, 1022, 1043, 1053, 1071, 1131, 1151], "permittivity_that_each_adds": [0.0, 0.0, 0.03, 0.02, 0.0, 0.0, 0.07, 0.02, 0.0, 0.07, 0.13, 0.32, 0.0, 0.0, 0.05, 0.06, 0.0, 0.16, 0.01, 0.0, 0.06, 0.03, 0.0, 0.07, 0.0, 0.25, 0.34, 0.01, 0.01, 0.02, 0.0, 0.09, 0.18, 0.01, 0.03, 0.01, 0.01, 0.0, 0.01, 0.18, 0.01, 0.04, 0.0, 0.0, 0.03, 0.03, 0.04, 0.08, 0.14, 0.28, 0.0, 0.0, 0.01, 0.0, 0.43, 0.0, 0.01, 0.05, 0.01, 0.01, 0.04, 0.01, 0.01, 0.02, 0.01, 0.0, 0.02, 0.01, 0.0, 0.0, 0.11, 0.08, 0.0, 0.01, 0.09, 0.01, 0.16, 0.0, 0.0, 0.01, 0.02, 0.01, 0.0, 0.05, 0.07, 0.0, 0.0], "other_optical_frequencies_cm-1": [84, 84, 85, 117, 135, 147, 155, 156, 158, 159, 163, 163, 167, 168, 169, 185, 196, 197, 199, 200, 209, 211, 214, 223, 227, 230, 237, 237, 241, 244, 248, 260, 263, 263, 276, 279, 287, 289, 293, 293, 300, 301, 304, 306, 311, 311, 317, 324, 326, 333, 335, 336, 340, 342, 348, 350, 353, 364, 364, 376, 376, 385, 387, 388, 389, 389, 397, 403, 405, 407, 410, 412, 421, 423, 424, 425, 432, 445, 446, 448, 448, 455, 462, 462, 469, 472, 473, 477, 477, 490, 490, 493, 500, 515, 519, 523, 528, 530, 531, 532, 542, 543, 549, 553, 557, 564, 579, 579, 593, 593, 655, 662, 680, 685, 724, 730, 737, 739, 751, 753, 854, 854, 892, 892, 899, 906, 912, 914, 919, 927, 928, 932, 932, 934, 958, 1010, 1015, 1020, 1025, 1026, 1031, 1033, 1034, 1039, 1044, 1047, 1063, 1065, 1071, 1147], "highest_polar_longitudinal_frequency_cm-1": 1152}, "measured": ["Measured: electronic permittivity 2.76 (along a, 60 K, polarised infrared reflectance).", "Measured: electronic permittivity 2.66 (along c, 60 K, polarised infrared reflectance).", "Measured: highest zone-centre phonon 1152 cm⁻¹ (60 K, polarised infrared reflectance).", "Measured: refractive index 1.659 (enstatite, at 589 nm, mean index).", "Measured: size of the birefringence 0.009 (enstatite, single crystal, at 589 nm, natural gem mineral).", "Measured: size of the birefringence 0.01 (enstatite, at 589 nm).", "Measured: static permittivity 8.23 (enstatite, natural mineral).", "Measured: static permittivity 8.23 (enstatite)."], "structure": {"cell": {"a": 5.174, "b": 18.238, "c": 8.811}, "sites": [["Mg", "8c", 0.1359, 0.1241, 0.1543], ["Mg", "8c", 0.143, 0.1232, 0.5128], ["Si", "8c", 0.0497, 0.7284, 0.6582], ["Si", "8c", 0.2004, 0.0265, 0.8373], ["O", "8c", 0.0327, 0.6833, 0.1596], ["O", "8c", 0.0412, 0.6889, 0.4973], ["O", "8c", 0.1062, 0.5525, 0.6939], ["O", "8c", 0.1674, 0.1969, 0.7213], ["O", "8c", 0.1882, 0.5674, 0.9827], ["O", "8c", 0.1987, 0.5623, 0.3402]], "relaxed_in": "r²SCAN", "starting_structure": "a measured one from the Crystallography Open Database"}, "ground_state": {"method": "r²SCAN", "program": "dft", "energy_above_hull_meV_per_atom": 0, "magnetic_order": "none"}, "notes_on_the_results": {"notes": ["Of the 4.19 that the ions add to the mean permittivity, 0.43 comes from the vibration at 504 cm⁻¹ (kinetic energy 74% O and 18% Si) and 0.34 from that at 326 cm⁻¹ (71% O and 25% Mg). The lowest vibration that adds 0.1 or more is at 220 cm⁻¹ (58% Mg and 34% O), and adds 0.13. The polar vibrations' mean frequency, weighted by what each adds and taken over inverse squares, is 343 cm⁻¹. That leaves out those under 192 cm⁻¹, which together add only 0.05.", "The lowest optical vibration's kinetic energy is 47% O, 28% Mg and 26% Si, and the highest one's 57% O and 42% Si.", "The structure's symmetry forbids piezoelectricity."]}, "run_times": {"this_property": ["r²SCAN DFPT Γ-point phonons, permittivity and Born charges with their ground state (80 atoms, 12 k-points, further k-points of its own for the field's response): 6.1 min on 16 vCPUs (AMD EPYC)."]}}